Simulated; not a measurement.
{"formula": "Mn15Si26", "space_group": "I-42d", "property": "a calculation that gave no result", "of": "relaxed structure and ground state", "method": {"name": "r²SCAN", "program": "VASP 6.6.1", "in_general": "The crystal is relaxed with density functional theory in VASP, a plane-wave PAW code, using r²SCAN, a meta-GGA functional, with spin. DFT starts from a learned potential's guess (PET-MAD or PET-OMat) where that lies near the starting structure, and from the starting structure too where the guess goes far. A few collinear magnetic orders are tried wherever a moment survives, and the relaxation keeps the starting symmetry unless such an order lowers it. All this is at 0 K, for perfectly ordered crystals, without zero-point energy, spin–orbit coupling, a Hubbard U or long-range dispersion forces. VASP gives the energies, forces and stresses, and our own optimiser moves the atoms and the cell, with the stress corrected for the finite cutoff."}, "notes": ["Its times may leave out other runs that it had begun."], "structure": {"relaxed_in": null, "starting_structure": "a measured one from the Crystallography Open Database", "before_relaxation": {"space_group": "I-42d", "cell": {"a": 5.531, "c": 65.311}, "sites": [["Mn", "4a", 0, 0, 0], ["Mn", "8c", 0, 0, 0.0653], ["Mn", "8c", 0, 0, 0.133], ["Mn", "8c", 0, 0, 0.1996], ["Mn", "8c", 0, 0, 0.2669], ["Mn", "8c", 0, 0, 0.3326], ["Mn", "8c", 0, 0, 0.4013], ["Mn", "8c", 0, 0, 0.4644], ["Si", "8d", 0.3479, 0.25, 0.125], ["Si", "16e", 0.1485, 0.6811, 0.2189], ["Si", "16e", 0.1523, 0.2256, 0.8937], ["Si", "16e", 0.1555, 0.7161, 0.4881], ["Si", "16e", 0.1566, 0.1657, 0.432], ["Si", "16e", 0.1591, 0.1878, 0.1652], ["Si", "16e", 0.1642, 0.6833, 0.952]]}}, "notes_on_the_results": {"notes": ["It was stopped before it finished."]}, "run_times": {"this_calculation": ["The learned potential PET-OMat, first guess at the structure, which DFT may not use (82 atoms): 13 s on 4 vCPUs (AMD EPYC).", "VASP, r²SCAN single point (82 atoms, 25 k-points, spin-polarised, light settings): 4.6 h on 16 vCPUs (Intel Xeon).", "The learned potential PET-OMat, finite-difference Hessian to precondition DFT's relaxation (82 atoms): 17 s on 4 vCPUs (Intel Xeon).", "VASP, r²SCAN relaxation, unfinished (82 atoms, 49 k-points, spin-polarised): 5.0 h on 32 vCPUs (AMD EPYC).", "Together these used 234 vCPU-hours."]}}